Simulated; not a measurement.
{"material": "amorphous Co₆₇P₁₈Ti₁₀B₅", "nominal_atomic_percent": {"B": 5.0, "Co": 67.0, "P": 18.0, "Ti": 10.0}, "how_its_cells_were_made": "The learned potential PET-OMat-S 1.0 cooled 4 melts of about 100 atoms (starting temperature 2600 to 2800 K) at 70 to 76 K/ps, with its pressure corrected to DFT's, to 45% of their starting temperature, and then to 300 K in a few ps. VASP, in r²SCAN at one k-point, with collinear spin from a ferromagnetic start, then relaxed each glass's atoms and volume at 0 K. So fast a quench leaves more disorder than a real glass has, and the composition may really crystallise or unmix.", "cell": "Number 1 of 4. One cell's values scatter about the glass's.", "atoms_in_the_cell": {"B": 5, "Co": 67, "P": 18, "Ti": 10}, "structure": {"method": "A learned potential's quench, relaxed in r²SCAN by VASP.", "cubic_cell_side_angstrom": 10.34, "positions_angstrom": {"B": [[3.83, 4.5, 6.88], [1.62, 9.97, 9.59], [5.45, 3.92, 7.81], [5.94, 0.4, 6.37], [5.36, 2.49, 4.06]], "Co": [[5.07, 3.6, 0.76], [2.22, 1.64, 5.39], [6.46, 0.77, 4.39], [0.13, 4.38, 4.67], [5.37, 2.24, 6.18], [8.12, 5.15, 5.4], [0.18, 6.25, 8.95], [2.91, 7.27, 1.3], [5.74, 9.28, 7.82], [9.51, 1.26, 1.81], [7.13, 5.34, 7.77], [9.68, 5.22, 0.78], [0.79, 3.23, 1.42], [1.77, 1.13, 1.64], [1.51, 10.01, 7.44], [0.44, 2.0, 3.68], [9.34, 2.58, 5.73], [7.29, 4.35, 1.07], [10.19, 8.85, 9.02], [3.96, 0.45, 7.13], [5.74, 5.49, 9.83], [9.31, 7.74, 1.58], [0.05, 6.34, 6.09], [7.87, 9.92, 2.53], [4.67, 7.9, 9.69], [2.29, 5.82, 7.84], [1.57, 8.25, 5.41], [3.7, 4.07, 9.05], [4.77, 6.01, 7.77], [7.08, 1.08, 7.93], [7.25, 3.0, 4.62], [3.49, 6.07, 5.6], [1.75, 4.15, 6.27], [2.75, 4.81, 0.96], [0.16, 0.98, 9.85], [9.06, 2.59, 8.62], [5.86, 10.19, 10.05], [7.89, 9.24, 8.96], [2.5, 1.35, 9.14], [7.6, 9.53, 6.28], [8.6, 7.19, 7.64], [1.54, 10.18, 3.72], [6.25, 7.19, 6.21], [3.75, 3.54, 4.89], [7.42, 3.21, 6.94], [2.14, 8.01, 9.35], [5.71, 4.66, 5.86], [3.8, 2.88, 2.58], [6.99, 7.34, 3.65], [9.83, 4.35, 7.13], [9.35, 0.45, 7.73], [3.45, 5.43, 3.19], [1.07, 7.86, 2.94], [5.85, 4.25, 3.19], [4.7, 9.05, 1.57], [0.03, 0.53, 5.54], [8.07, 6.64, 9.94], [3.23, 2.67, 7.25], [0.84, 9.2, 0.9], [0.82, 2.06, 7.36], [6.83, 3.34, 9.29], [1.1, 5.39, 2.55], [5.14, 9.27, 5.38], [9.42, 6.38, 3.64], [4.15, 0.96, 0.9], [7.86, 1.09, 10.21], [9.8, 8.82, 6.52]], "P": [[3.48, 6.15, 9.73], [1.93, 3.54, 3.58], [8.59, 1.32, 3.83], [3.74, 9.81, 9.12], [8.85, 4.79, 9.07], [2.97, 9.87, 5.43], [0.79, 6.87, 0.74], [9.07, 2.94, 0.52], [7.85, 6.19, 1.98], [6.49, 7.4, 8.6], [8.41, 7.44, 5.38], [5.31, 6.11, 4.3], [9.05, 9.73, 0.63], [2.66, 9.47, 1.99], [1.08, 7.68, 7.49], [2.91, 2.74, 0.43], [5.96, 9.23, 3.3], [1.57, 6.3, 4.46]], "Ti": [[5.02, 1.91, 9.12], [9.58, 9.12, 3.86], [4.08, 0.66, 3.45], [1.03, 3.78, 9.21], [5.18, 6.23, 1.67], [6.87, 8.34, 0.87], [3.62, 8.08, 7.12], [6.58, 1.99, 1.88], [3.61, 7.99, 3.78], [8.92, 3.86, 2.96]]}}, "density": {"method": "The volume that VASP's r²SCAN gave after the learned potential's quench.", "known_error": "Against 31 measured amorphous metals it was 3% high on average, and its root-mean-square error in a change was 9%.", "g_per_cm3": 7.57}}